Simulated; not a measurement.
{"formula": "La3Ag9Au2", "space_group": "Immm", "property": "Bader charges", "method": {"name": "r²SCAN, with Bader's analysis of the density", "program": "our DFT code", "known_error": "In our tests on over 100 crystals, our DFT code's and VASP's mean charges of an element differed by 0.01 e in the median, and by about 0.3 e at most, in perchlorates, where our DFT code's match a calculation with all the electrons."}, "notes": ["Sites are numbered by element in the order of the structure's list, and are given only where an element's atoms differ by 0.05 e or more.", "A Bader charge is not an oxidation state: in a salt it's usually smaller, and in an alloy it also counts how the atoms share the space.", "Our own script averages the atoms' charges, and gives any maximum of the density on a bond between two like atoms of a non-metal or metalloid to those atoms.", "Electrons between the atoms, as in an electride, count as an atom's unless the density has a maximum there.", "The values leave out spin–orbit coupling."], "structure": {"cell": {"a": 4.669, "b": 9.603, "c": 13.78}, "sites": [["La", "2a", 0, 0, 0], ["La", "4i", 0, 0, 0.3163], ["Ag", "2d", 0.5, 0, 0.5], ["Ag", "8l", 0, 0.2756, 0.1236], ["Ag", "8l", 0, 0.3578, 0.3192], ["Au", "4h", 0, 0.2179, 0.5]], "relaxed_in": "r²SCAN", "starting_structure": "a calculated one from the Alexandria database"}, "values": {"mean_charges_e": {"La": 1.6, "Ag": -0.37, "Au": -0.75}, "charges_of_unlike_sites_e": {"La1": 1.63, "La2": 1.58, "Ag1": -0.2, "Ag2": -0.34, "Ag3": -0.44}, "mean_basin_volumes_Å3": {"La": 23.2, "Ag": 21.2, "Au": 24.3}}, "ground_state": {"method": "r²SCAN", "program": "our DFT code", "energy_above_hull_meV_per_atom": 54, "magnetic_order": "none"}, "run_times": {"this_property": ["Our DFT code, r²SCAN single point with Bader charges (14 atoms, 288 k-points): 13 s on 16 vCPUs (AMD EPYC)."]}}